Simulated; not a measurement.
{"formula": "Ba5(BO3)3(CN)", "space_group": "C222_1", "property": "refractive index and optical absorption", "method": {"name": "r²SCAN by independent particles, moved to HSE06's gap, without excitons, local fields, phonons or spin–orbit coupling", "program": "dft", "known_error": "In our tests on 54 crystals with direct gaps over 1.2 eV, it missed the refractive index measured below the gap by 3% on average, while Abbe numbers were about a quarter too high, and absorption near the edge was often only half the measured."}, "notes": ["Coordinates of k are in the reciprocal axes of the conventional cell.", "The remaining notes are on the crystal's structure and ground state.", "The gap in r²SCAN is typically 20 to 30% too narrow, by our tests."], "structure": {"cell": {"a": 10.475, "b": 14.746, "c": 8.013}, "sites": [["Ba", "4a", 0.2412, 0, 0], ["Ba", "4b", 0, 0.3609, 0.25], ["Ba", "4b", 0, 0.6449, 0.25], ["Ba", "8c", 0.1361, 0.1282, 0.434], ["B", "4a", 0.6268, 0, 0], ["B", "8c", 0.1948, 0.2102, 0.0306], ["C", "4b", 0, 0.8835, 0.25], ["O", "4a", 0.494, 0, 0], ["O", "8c", 0.1209, 0.1484, 0.117], ["O", "8c", 0.1448, 0.2941, 0.9912], ["O", "8c", 0.1799, 0.3119, 0.488], ["O", "8c", 0.1909, 0.4984, 0.1511], ["N", "4b", 0, 0.9629, 0.25]], "relaxed_in": "r²SCAN", "starting_structure": "a calculated one from the Materials Project"}, "values": {"refractive_index_at_long_wavelengths": 1.73, "electronic_permittivity": 3.0, "refractive_index_at_589_nm": 1.75, "refractive_index_at_589_nm_by_polarisation": {"along a": 1.75, "along b": 1.77, "along c": 1.74}, "birefringence_at_long_wavelengths": 0.031, "birefringence_at_589_nm": 0.033, "abbe_number": 53, "onset_of_direct_absorption_at_1_per_μm_eV": 5.22, "onset_above_band_gap_eV": 0.15, "onset_of_direct_absorption_at_10_per_μm_eV": 7.21, "direct_absorption_at_589_nm_per_μm": 0, "efficiency_of_an_ideal_solar_cell_0.5_μm_thick_by_direct_absorption_percent": 0.0}, "ground_state": {"method": "r²SCAN", "program": "dft", "energy_above_hull_meV_per_atom": 20, "magnetic_order": "none"}, "notes_on_the_results": {"notes": ["Every transition is moved up by 1.22 eV, which makes the least direct gap 5.07 eV, as in HSE06. That is also its band gap, to within 0.02 eV.", "The transition across r²SCAN's least direct gap, at the zone-boundary point k = (0, 1, 0), is forbidden or nearly so: its Kane energy 2|p|²/m is under 0.01 eV. The first transition at that point whose mean Kane energy is 1 eV or more lies 2.95 eV higher.", "Some polarisation reaches 1 per μm at 5.17 eV, and at 5.34 eV all of them do, a spread of 0.17 eV. By axis, it is first reached at 5.34 eV along a, 5.22 eV along b and 5.17 eV along c. In between, the strongest absorption falls back to 1.2 per μm, at 5.28 eV.", "Up to 12 eV, the mean ε₂, smoothed, has peaks of 0.46 at 6.2 eV, 4.2 at 9.1 eV and 4.2 at 11.1 eV.", "The onsets share the error of HSE06's gap. In our tests on crystals other than halides to which it gave 4 to 6 eV, HSE06 missed 14 measured band gaps by 0.4 eV on average, nearly always too narrow, and 28 edges of absorption by as much, either way."]}, "run_times": {"this_property": ["HSE06 single point with band energies (38 atoms, 8 k-points, bands at 1 k-point): 46 s on 16 vCPUs (AMD EPYC).", "r²SCAN single point with independent-particle optics, 2 runs (38 atoms, 36 k-points): 34 s (1 k-point for the optics, 120 empty bands) and 11 min (176 empty bands) on 16 vCPUs (AMD EPYC).", "Together these used 3.4 vCPU-hours."]}}